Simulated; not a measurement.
{"formula": "CrRuO4", "space_group": "I4_1md", "property": "magnetic moments under pressure", "method": {"name": "r²SCAN+U (U = 1 eV on Cr), from cells of slightly less and more volume with the shape and atoms relaxed, at 0 K", "program": "dft", "known_error": "In our tests of r²SCAN on three strongly magnetic metals, the net moment's fall with pressure was within 12% of the measured one in two of them, but three times too small in YFe₂, and in 29 crystals whose d ln m/d ln V was 1 or more, another meta-GGA found no magnetic order in half, and typically differed by a factor of two in the rest."}, "notes": ["The remaining notes are on the crystal's structure and ground state.", "r²SCAN+U can choose the wrong magnetic order, or give one to a crystal that really has none."], "caution": "The crystal's structure or ground state is in some doubt; see the notes after the results.", "structure": {"cell": {"a": 6.441, "c": 5.934}, "sites": [["Cr", "4a", 0, 0, 0], ["Ru", "4a", 0, 0, 0.4889], ["O", "8b", 0, 0.1996, 0.2519], ["O", "8b", 0, 0.1925, 0.7469]], "relaxed_in": "r²SCAN+U (U = 1 eV on Cr)", "starting_structure": "a calculated one from the Alexandria database"}, "values": {"log_moment_slope_with_log_volume": 0.67, "hydrostatic_bulk_modulus_GPa": 226}, "ground_state": {"method": "r²SCAN+U", "program": "dft", "energy_above_hull_meV_per_atom": 0, "magnetic_order": "ferrimagnetic"}, "notes_on_the_results": {"notes": ["With 2% less and more volume (steps of 0.02 in ln V), and the shape and atoms relaxed, in the same magnetic order, the pressure changes by +4.71 and −4.31 GPa, which is a bulk modulus of 226 GPa. Each 1% of volume changes a by 0.37% and c by 0.26%.", "The integral of the spin density's size, which is 0.90 μB per atom, changes by −1.40% when squeezed and by +1.27% when stretched, so d ln m/d ln V is 0.67.", "The remaining notes are on the crystal's structure and ground state.", "The crystal comes out as a metal with its U, which suits insulators: a U favours moments, and an order of charges or orbitals that would open a gap can be missed.", "The ground state leaves out spin–orbit coupling, which is strong on Ru, and can change or remove the moments, and with them the order and any gap."]}, "run_times": {"this_property": ["r²SCAN+U relaxation in a fixed cell, 5 runs (12 atoms, 9×9×9 k-mesh, spin-polarised): from 19 s (1 step) to 46 s (4 steps) on 16 vCPUs (AMD EPYC), summing to 2.5 min."]}}